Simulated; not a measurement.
{"formula": "Y2Ni3B6", "space_group": "Cmmm", "property": "relaxed structure and formation energy", "method": {"name": "r²SCAN", "program": "dft", "known_error": "On magnetic metals in our tests, it missed measured formation enthalpies by 0.08 eV per atom and volumes by 2% on average. Its competing phases and elements may have used any of our builds. Put on one zero, their energies agreed within 0.13 meV per atom in nine of ten, but about one magnetic run in fifty ended in another state."}, "notes": ["A learned potential took the relaxation's first steps, and DFT finished it. No distortion of lower symmetry was looked for, except any that an order of spins or orbitals brings, so the crystal may be unstable against one.", "The hull is built from a list of measured and predicted phases of these elements, in the same method. Most of those were relaxed by a learned potential and then loosely by DFT, which in a few left the potential's cell as it was.", "In our tests the cohesive energies of 22 transition metals missed by 0.4 eV per atom on average, and a compound carries its elements' errors in proportion.", "The states at the Fermi level are averaged over about 0.1 eV.", "A label such as Ni1 counts that element's sites, in the structure's order.", "The formation energy is relative to hcp Y (ferromagnetic in r²SCAN, unlike the real metal; the moments lower that metal by about 40 meV per Y atom), ferromagnetic fcc Ni and α-rhombohedral B.", "Our list of phases has no other structure of this formula, so none was compared."], "caution": "Some of these results are doubtful; see the notes after them.", "values": {"formation_energy_eV_per_atom": -0.606, "energy_above_hull_meV_per_atom": 8, "cohesive_energy_eV_per_atom": 6.0, "band_gap_eV": 0.0, "states_at_fermi_level_per_eV_per_atom": 0.32, "unenhanced_sommerfeld_coefficient_mJ_per_K2_per_mol_of_atoms": 0.75, "density_g_per_cm3": 6.03, "volume_Å3_per_atom": 10.48, "magnetic_order": "ferromagnetic", "kind_of_order_is_decided_in_this_method": true, "net_moment_μB_per_formula_unit": 0.57, "dimensions_of_bonding": 3, "is_polar": false, "nearest_neighbours_Å": {"B–B": 1.74, "Ni–B": 2.13, "Y–B": 2.73}, "neighbours": {"Y": "12 B (4 at 2.73, 4 at 2.74 and 4 at 2.76 Å), 6 Ni (2 at 2.87, 2 at 2.94 and 2 at 2.95 Å) and 2 Y at 3.46 Å", "Ni1": "4 B at 2.22 Å, 4 Ni at 2.46 Å and 4 Y at 2.94 Å [2 more B at 2.98 Å]", "Ni2": "6 B (2 at 2.13 and 4 at 2.16 Å), 2 Ni at 2.46 Å and 4 Y (2 at 2.87 and 2 at 2.95 Å)", "B1": "3 B (2 at 1.74 and 1 at 1.75 Å), 2 Ni at 2.13 Å and 4 Y at 2.74 Å", "B2": "2 B at 1.74 and 1.76 Å (130° apart), 3 Ni (2 at 2.16 and 1 at 2.22 Å) and 4 Y (2 at 2.73 and 2 at 2.76 Å)"}, "lowest_mixture_of_other_formulas": [{"formula": "YNiB4", "space_group": "I4/mmm", "share_of_atoms": 0.545, "formation_energy_eV_per_atom": -0.631, "structure_is_from": "the Materials Project"}, {"formula": "YNi2B2", "space_group": "C2/c", "share_of_atoms": 0.455, "formation_energy_eV_per_atom": -0.594, "structure_is_from": "the Materials Project"}], "energy_above_that_mixture_meV_per_atom": 8}, "structure": {"cell": {"a": 7.707, "b": 8.642, "c": 3.46}, "sites": [["Y", "4i", 0, 0.2245, 0], ["Ni", "2c", 0.5, 0, 0.5], ["Ni", "4g", 0.2738, 0, 0], ["B", "4h", 0.1134, 0, 0.5], ["B", "8q", 0.2345, 0.351, 0.5]], "relaxed_in": "r²SCAN", "before_relaxation": {"source": "a calculated one, made by putting other elements into a structure from the Materials Project or the Crystallography Open Database and relaxing it with the learned potential PET-OMat", "space_group": "Cmmm", "cell": {"a": 7.706, "b": 8.654, "c": 3.476}, "sites": [["Y", "4i", 0, 0.2246, 0], ["Ni", "2c", 0.5, 0, 0.5], ["Ni", "4g", 0.2726, 0, 0], ["B", "4h", 0.1131, 0, 0.5], ["B", "8q", 0.2354, 0.3499, 0.5]]}}, "notes_on_the_results": {"notes": ["The relaxed crystal is itself among the listed phases, one built by analogy with a form of Tb₂Ni₃B₆.", "DFT often gives a metal weak moments that the real one lacks, so this one's may not be real."]}, "run_times": {"relaxation_and_ground_state": ["The learned potential PET-OMat, first guess at the structure, which DFT may not use (11 atoms): 8 s on 4 vCPUs (Intel Xeon).", "r²SCAN single point, 14 runs: from 8 s (11 atoms, 288 k-points, spin-polarised, light settings) to 97 s (22 atoms, 384 k-points, spin-polarised) on 4 vCPUs, summing to 7.6 min.", "r²SCAN relaxation (11 atoms, 350 k-points, 6 steps): 22 s on 4 vCPUs (Intel Xeon 6975P-C).", "r²SCAN relaxation (11 atoms, 350 k-points, spin-polarised, 4 steps): 12 s on 16 vCPUs (Intel Xeon).", "r²SCAN single point, 4 runs (spin-polarised, light settings): from 26 s (22 atoms, 144 k-points) to 2.2 min (44 atoms, 72 k-points) on 4 vCPUs, summing to 4.6 min.", "r²SCAN single point with band energies (11 atoms, 768 k-points, bands at 322 k-points, spin-polarised): 17 s on 16 vCPUs (AMD EPYC).", "Together these used 59 vCPU-minutes."]}}